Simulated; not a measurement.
{"formula": "ReI3", "space_group": "P2_1/m", "property": "point defect", "of": {"defect": "Br on I's site", "site": ["I", "2e", 0.4613, 0.25, 0.5634]}, "method": {"name": "r²SCAN+rVV10 supercell at one k-point, searched from several starting structures in PBEsol, corrected for its size, and set against HSE06's band edges", "program": "VASP 6.6.1, with our DFT code for the band edges and the permittivity, and pydefect 0.10.1 for the correction"}, "notes": ["An electron that might trap itself beside it wasn't sought. Only the nearest neighbours are listed, so longer bonds may be left out."], "caution": "Some of these results are doubtful; see the notes after them.", "values": {"host_band_gap_eV": 1.33, "stable_charges": [0], "transition_levels": [], "formation_energy_with_fermi_level_at_valence_band_top_eV": {"0": 0.53}, "formation_energy_with_fermi_level_in_mid_gap_eV": 0.53, "growth_for_these_energies": {"chemical_potentials_from_elements_at_0_K_eV": {"Br": -1.08, "I": -0.1}, "in_equilibrium_with": ["Br₂ gas at 1000 K and 1 bar", "elemental Re"]}}, "structure": {"cell": {"a": 8.826, "b": 11.366, "c": 9.31, "beta": 109.68}, "sites": [["Re", "2e", 0.1743, 0.25, 0.364], ["Re", "4f", 0.1697, 0.1411, 0.1385], ["I", "2e", 0.1546, 0.25, 0.8694], ["I", "2e", 0.4613, 0.25, 0.5634], ["I", "2e", 0.8909, 0.25, 0.3932], ["I", "4f", 0.1535, 0.5907, 0.9832], ["I", "4f", 0.1719, 0.0082, 0.3868], ["I", "4f", 0.4758, 0.0899, 0.1947]], "relaxed_in": "r²SCAN+rVV10", "starting_structure": "a calculated one from the Materials Project"}, "ground_state": {"method": "r²SCAN+rVV10", "program": "our DFT code", "energy_above_hull_meV_per_atom": 0, "magnetic_order": "none"}, "notes_on_the_results": {"notes": ["Charges from +2 to −2 were calculated, in a supercell of 48 atoms whose images lie 10.5 Å apart. There, at one mean-value k-point, away from Γ, VASP relaxed 16 defect structures with PBEsol, and then, with r²SCAN+rVV10, the best at each charge that the defect held. A relaxation stops, often at its first step in the second functional, once it is predicted to gain under 4 meV more in the first or 8 meV in the second, and that gain is counted. One that runs out of steps may have up to 50 meV left. The size correction (after Kumagai and Oba) uses a static permittivity of 6.1 to 7.9 by axis. Of three sites it is on the one that is lowest at a charge of 0, by 0.08 and 0.09 eV in PBEsol. Its other charges were started only there, and on another site its levels may differ. Of the six sites that I has, only three were calculated.", "Aligned by the mean electrostatic potential, HSE06's valence-band top lies 0.36 eV below r²SCAN+rVV10's, and its conduction-band bottom 0.03 eV above r²SCAN+rVV10's, whose gap is 0.94 eV with the supercell's settings. These values leave out spin–orbit coupling, which narrows the ground state's gap by 0.05 eV. Unless it is said below, a deep level stays put while those edges move, so its depth changes by that edge's shift.", "The defect is neutral at every Fermi level, with no level in the gap.", "At a charge of 0, it has 1 Re at 2.40 Å, where I had 1 Re at 2.59 Å.", "By these energies the crystal can't form from I₂ at 1000 K and 1 bar (−1.06 eV for I), so the growth that needs the least of that gas is taken, whether or not it is the best.", "The remaining notes are on the crystal's structure and ground state.", "At its size, the gap in r²SCAN+rVV10 is typically 20 to 40% too narrow, by our tests, and can be under half the real one."], "on_the_method": {"known_error": "This sort of defect wasn't checked systematically, but donors' levels deeper than 0.1 eV were 0.4 eV from measured ones on average, and anion vacancies' 0.6 eV; formation energies were 0.5 eV off for Schottky and Frenkel pairs, nearly all in halides, and a like calculation of neutral oxygen vacancies was 0.8 eV off."}}, "run_times": {"this_property": ["Our DFT code, r²SCAN single point (24 atoms, 12 k-points): 35 s on 4 vCPUs (AMD EPYC).", "Our DFT code, r²SCAN single point (24 atoms, 48 k-points): 25 s on 16 vCPUs (AMD EPYC).", "Our DFT code, r²SCAN single point with band energies, 3 runs (24 atoms): from 20 s (24 k-points, bands at 4 k-points) to 80 s (36 k-points, bands at 71 k-points) on 16 vCPUs (AMD EPYC), summing to 2.1 min.", "Our DFT code, HSE06 single point with band energies (24 atoms, 8 k-points, bands at 3 k-points): 5.8 min on 32 vCPUs (AMD EPYC).", "Our DFT code, HSE06 single point (24 atoms, 8 k-points): 5.7 min on 32 vCPUs (AMD EPYC).", "Our DFT code, r²SCAN DFPT Γ-point phonons, permittivity and Born charges with their ground state (24 atoms, 36 k-points, further k-points of its own for the field's response): 5.8 min on 16 vCPUs (AMD EPYC).", "pydefect, finite-size charge corrections, 11 runs: 2 to 3 s each on 4 vCPUs, summing to 30 s.", "Its runs, timed or not, include those on the perfect crystal, and any on an element, but not those behind its hull of competing phases."]}}